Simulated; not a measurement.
{"material": "monolayer MoTe₂ on VS₂", "family": "contacts to monolayer semiconductors", "design": {"channel": "MoTe2", "contact": "VS2", "face": null}, "system": "monolayer MoTe₂ on VS₂", "channel": "MoTe₂", "contact": "VS₂", "contact_structure": "1T", "contact_face": "(0001)", "method": "One unstrained sheet on a slab of the contact, relaxed in r²SCAN+rVV10 by our DFT code, with 0.1 eV of Gaussian smearing, from a structure that the learned potential PET-MAD had chosen and relaxed. The free sheet's HSE06 band edges, with spin–orbit shifts from r²SCAN in VASP, are placed by the electrostatic potential at the sheet's innermost atoms. The values are the cells' weighted mean.", "check_against_measurements": {"summary": "Against published spectra of 18 monolayers on clean conductors (such as those of Bruix et al.), hole barriers were 0.20 eV off (root mean square, and 0.64 at worst), and the change from one channel to another 0.13 eV off, while three monolayer transistors' electron barriers (Xing et al. and Liu et al.) were 0.16 to 0.63 eV under the calculated ones. The change from one contact to another is much less sure: in those spectra it was 0.23 eV off, no better than predicting no change (0.20), and in devices, mostly of thicker flakes that were calculated as one sheet, it was 0.34 eV off against 0.42, a gain that rests on one laboratory's series, with only 5 of 14 large calculated changes measured at half their size or more. One more measured contact gave no result, as its relaxation didn't settle. A later comparison, with one spectrum each of MoSSe, WSSe, PtTe₂, phosphorene, arsenene and PbI₂ (such as that of Sakano et al.), was worse: their hole barriers were 0.38 eV off (0.73 for phosphorene), and a change of channel 0.41 eV, against 0.73 for predicting none. Beyond those, only the dichalcogenides of Mo and W, PtSe₂, InSe and GaSe were compared. The other properties, the metallic compounds and most of the other contacts weren't.", "properties": {"electron barrier": {"bar": "missed, with an error of 0.23 eV in a change of contact in spectra, against 0.20 for predicting no change, though it met the bar in devices and, over all the spectra, for a change of channel", "least_change_taken_as_resolved": "0.45 eV"}, "hole barrier": {"bar": "missed, with an error of 0.23 eV in a change of contact in spectra, against 0.20 for predicting no change, though it met the bar in devices and, over all the spectra, for a change of channel", "least_change_taken_as_resolved": "0.45 eV"}}, "failed": {"a barrier's change between two contacts, against spectra": "an error in a change of 0.23 eV, against a bar of 0.40 and 0.20 for predicting no change, though it beat that against devices"}}, "limits": "This is an ideal, clean and static contact to an undoped sheet, unlike a metal that is evaporated straight onto one. The free sheet's edges are moved rigidly, which leaves out the contact's screening of the gap and the mixing of their states. Barriers read from transistors can be far lower. Only pure Fe, Co and Ni have spin, and no charge density wave is looked for. The sheet can shift one thin slab's work function by up to about 0.3 eV.", "definitions": "The electron barrier is the sheet's conduction edge less the Fermi level, and the hole barrier the Fermi level less its valence edge. The spacing is between the two facing planes of atoms. The work of separation parts the two without letting either relax.", "free_sheet": {"structure": "2H", "lattice_A": [3.539, 3.539], "ionisation_energy_eV": 5.079, "electron_affinity_eV": 3.703}, "values": {"electron_barrier_eV": 1.312, "hole_barrier_eV": 0.064, "work_function_of_slab_underside_eV": 5.68, "vacuum_level_change_on_adding_sheet_eV": -0.659, "rigid_work_of_separation_J_per_m2": 0.343, "spacing_between_outer_planes_A": 3.436}, "cells": [{"contact_thickness": "2 layers", "contact_strains": [0.002, 0.002], "area_A2": 140.99, "weight": 1, "values": {"electron_barrier_eV": 1.312, "hole_barrier_eV": 0.064, "work_function_of_slab_underside_eV": 5.68, "vacuum_level_change_on_adding_sheet_eV": -0.659, "rigid_work_of_separation_J_per_m2": 0.343, "spacing_between_outer_planes_A": 3.436}, "largest_force_eV_per_A": 0.038, "structure_from_learned_potential": {"cell_A": [[-3.539, 12.259, 0.0], [-8.847, -9.194, 0.0], [0.0, 0.0, 29.991]], "symbols": ["Mo", "Te", "Te", "Mo", "Te", "Te", "Mo", "Te", "Te", "Mo", "Te", "Te", "Mo", "Te", "Te", "Mo", "Te", "Te", "Mo", "Te", "Te", "Mo", "Te", "Te", "Mo", "Te", "Te", "Mo", "Te", "Te", "Mo", "Te", "Te", "Mo", "Te", "Te", "Mo", "Te", "Te", "S", "S", "S", "S", "S", "S", "S", "S", "S", "S", "S", "S", "S", "S", "S", "S", "V", "V", "V", "V", "V", "V", "V", "V", "V", "V", "V", "V", "V", "V", "V", "V", "S", "S", "S", "S", "S", "S", "S", "S", "S", "S", "S", "S", "S", "S", "S", "S", "S", "S", "S", "S", "S", "S", "S", "S", "S", "S", "S", "S", "S", "S", "S", "S", "V", "V", "V", "V", "V", "V", "V", "V", "V", "V", "V", "V", "V", "V", "V", "V", "S", "S", "S", "S", "S", "S", "S", "S", "S", "S", "S", "S", "S", "S", "S", "S"], "positions_A": [[-12.945, -1.248, 21.19], [-12.934, 0.792, 22.982], [-12.94, 0.794, 19.382], [-14.704, 1.815, 21.193], [-14.699, 3.857, 22.987], [-14.694, 3.86, 19.397], [-16.473, 4.876, 21.198], [-16.476, 6.919, 22.989], [-16.479, 6.92, 19.403], [-11.167, 1.814, 21.184], [-11.165, 3.852, 22.983], [-11.161, 3.86, 19.382], [-12.93, 4.883, 21.194], [-12.939, 6.924, 22.988], [-12.934, 6.934, 19.396], [-14.71, 7.948, 21.196], [-14.712, 9.988, 22.985], [-14.718, 9.992, 19.39], [-9.399, 4.877, 21.194], [-9.4, 6.917, 22.99], [-9.402, 6.923, 19.393], [-11.168, 7.947, 21.199], [-11.17, 9.987, 22.989], [-11.164, 9.986, 19.392], [-12.942, 11.007, 21.191], [-12.939, 13.047, 22.982], [-12.936, 13.042, 19.382], [-5.866, 4.875, 21.198], [-5.862, 6.918, 22.988], [-5.875, 6.917, 19.394], [-7.634, 7.943, 21.199], [-7.624, 9.985, 22.99], [-7.625, 9.981, 19.393], [-9.396, 11.003, 21.198], [-9.395, 13.046, 22.989], [-9.388, 13.038, 19.396], [-11.168, 14.063, 21.192], [-11.169, 16.106, 22.986], [-11.171, 16.103, 19.395], [-2.659, 9.195, 15.942], [-4.86, 6.896, 15.906], [-1.773, 6.118, 15.903], [-7.068, 4.619, 15.902], [-3.987, 3.84, 15.861], [-0.909, 3.064, 15.896], [-9.29, 2.322, 15.937], [-6.2, 1.563, 15.895], [-3.126, 0.786, 15.892], [-0.025, 0.013, 15.934], [-8.408, -0.757, 15.936], [-5.326, -1.512, 15.929], [-2.23, -2.288, 15.936], [-7.532, -3.83, 15.932], [-4.425, -4.584, 15.935], [-6.643, -6.881, 15.937], [-3.093, 7.42, 14.463], [-5.319, 5.127, 14.428], [-2.212, 4.348, 14.424], [-7.542, 2.828, 14.452], [-4.44, 2.048, 14.419], [-1.335, 1.272, 14.448], [-9.738, 0.524, 14.492], [-6.649, -0.248, 14.466], [-3.555, -1.025, 14.466], [-3.991, 10.472, 14.49], [-8.844, -2.545, 14.47], [-5.76, -3.314, 14.483], [-6.204, 8.183, 14.473], [-7.966, -5.611, 14.47], [-8.419, 5.894, 14.473], [-10.632, 3.586, 14.489], [-10.17, -1.26, 13.032], [-3.538, 5.64, 12.997], [-9.279, -4.33, 13.011], [-5.77, 3.333, 12.992], [-2.654, 2.554, 12.99], [-8.404, -7.403, 13.026], [-7.979, 1.03, 13.028], [-4.88, 0.25, 13.007], [-1.774, -0.518, 13.026], [-11.066, 1.796, 13.048], [-7.08, -2.037, 13.027], [-3.992, -2.805, 13.027], [-4.428, 8.698, 13.032], [-6.198, -5.094, 13.028], [-6.651, 6.407, 13.013], [-8.867, 4.104, 13.028], [-2.654, 9.194, 9.9], [-4.866, 6.896, 9.9], [-1.769, 6.129, 9.9], [-7.078, 4.597, 9.9], [-3.981, 3.831, 9.9], [-0.885, 3.065, 9.9], [-9.289, 2.298, 9.9], [-6.193, 1.532, 9.9], [-3.096, 0.766, 9.9], [0.0, 0.0, 9.9], [-8.405, -0.766, 9.9], [-5.308, -1.532, 9.9], [-2.212, -2.298, 9.9], [-7.52, -3.831, 9.9], [-4.424, -4.597, 9.9], [-6.635, -6.896, 9.9], [-3.096, 7.406, 8.453], [-5.308, 5.108, 8.453], [-2.212, 4.342, 8.453], [-7.52, 2.809, 8.453], [-4.424, 2.043, 8.453], [-1.327, 1.277, 8.453], [-9.732, 0.511, 8.453], [-6.635, -0.255, 8.453], [-3.539, -1.022, 8.453], [-3.981, 10.471, 8.453], [-8.847, -2.554, 8.453], [-5.75, -3.32, 8.453], [-6.193, 8.172, 8.453], [-7.962, -5.619, 8.453], [-8.405, 5.874, 8.453], [-10.616, 3.576, 8.453], [-10.174, -1.277, 7.0], [-3.539, 5.619, 7.0], [-9.289, -4.342, 7.0], [-5.75, 3.32, 7.0], [-2.654, 2.554, 7.0], [-8.405, -7.406, 7.0], [-7.962, 1.022, 7.0], [-4.866, 0.255, 7.0], [-1.769, -0.511, 7.0], [-11.059, 1.788, 7.0], [-7.078, -2.043, 7.0], [-3.981, -2.809, 7.0], [-4.424, 8.683, 7.0], [-6.193, -5.108, 7.0], [-6.635, 6.385, 7.0], [-8.847, 4.086, 7.0]]}, "structure_after_dft": {"cell_A": [[-3.539, 12.259, 0.0], [-8.847, -9.194, 0.0], [0.0, 0.0, 29.991]], "symbols": ["Mo", "Te", "Te", "Mo", "Te", "Te", "Mo", "Te", "Te", "Mo", "Te", "Te", "Mo", "Te", "Te", "Mo", "Te", "Te", "Mo", "Te", "Te", "Mo", "Te", "Te", "Mo", "Te", "Te", "Mo", "Te", "Te", "Mo", "Te", "Te", "Mo", "Te", "Te", "Mo", "Te", "Te", "S", "S", "S", "S", "S", "S", "S", "S", "S", "S", "S", "S", "S", "S", "S", "S", "V", "V", "V", "V", "V", "V", "V", "V", "V", "V", "V", "V", "V", "V", "V", "V", "S", "S", "S", "S", "S", "S", "S", "S", "S", "S", "S", "S", "S", "S", "S", "S", "S", "S", "S", "S", "S", "S", "S", "S", "S", "S", "S", "S", "S", "S", "S", "S", "V", "V", "V", "V", "V", "V", "V", "V", "V", "V", "V", "V", "V", "V", "V", "V", "S", "S", "S", "S", "S", "S", "S", "S", "S", "S", "S", "S", "S", "S", "S", "S"], "positions_A": [[-12.947, -1.249, 21.102], [-12.935, 0.793, 22.897], [-12.94, 0.793, 19.303], [-14.703, 1.812, 21.104], [-14.698, 3.858, 22.899], [-14.691, 3.859, 19.313], [-16.47, 4.874, 21.107], [-16.477, 6.92, 22.901], [-16.479, 6.921, 19.321], [-11.166, 1.813, 21.096], [-11.166, 3.854, 22.897], [-11.161, 3.862, 19.304], [-12.929, 4.885, 21.103], [-12.937, 6.926, 22.902], [-12.932, 6.939, 19.314], [-14.708, 7.948, 21.107], [-14.712, 9.991, 22.899], [-14.717, 9.994, 19.313], [-9.399, 4.878, 21.105], [-9.401, 6.919, 22.905], [-9.403, 6.924, 19.309], [-11.165, 7.949, 21.109], [-11.168, 9.989, 22.903], [-11.162, 9.987, 19.307], [-12.937, 11.007, 21.103], [-12.939, 13.048, 22.896], [-12.936, 13.042, 19.302], [-5.867, 4.874, 21.107], [-5.864, 6.918, 22.902], [-5.878, 6.917, 19.312], [-7.635, 7.94, 21.11], [-7.623, 9.984, 22.904], [-7.624, 9.978, 19.309], [-9.393, 11.0, 21.108], [-9.394, 13.046, 22.9], [-9.387, 13.034, 19.314], [-11.166, 14.061, 21.102], [-11.171, 16.106, 22.9], [-11.174, 16.103, 19.312], [-2.64, 9.198, 15.918], [-4.842, 6.909, 15.85], [-1.749, 6.124, 15.85], [-7.071, 4.615, 15.843], [-3.977, 3.833, 15.766], [-0.888, 3.043, 15.833], [-9.301, 2.315, 15.91], [-6.212, 1.549, 15.83], [-3.114, 0.761, 15.825], [-0.005, -0.016, 15.902], [-8.406, -0.763, 15.902], [-5.322, -1.524, 15.905], [-2.216, -2.301, 15.905], [-7.514, -3.844, 15.919], [-4.418, -4.586, 15.924], [-6.632, -6.892, 15.91], [-3.02, 7.486, 14.413], [-5.322, 5.198, 14.4], [-2.132, 4.358, 14.391], [-7.626, 2.834, 14.412], [-4.477, 1.996, 14.373], [-1.288, 1.175, 14.411], [-9.743, 0.542, 14.438], [-6.688, -0.3, 14.434], [-3.574, -1.09, 14.442], [-3.971, 10.426, 14.44], [-8.761, -2.571, 14.45], [-5.757, -3.321, 14.462], [-6.236, 8.211, 14.444], [-7.901, -5.636, 14.441], [-8.418, 5.947, 14.449], [-10.629, 3.595, 14.442], [-10.142, -1.266, 12.989], [-3.523, 5.646, 12.983], [-9.245, -4.336, 12.971], [-5.777, 3.332, 12.985], [-2.64, 2.539, 12.989], [-8.392, -7.409, 12.981], [-7.978, 1.021, 12.985], [-4.882, 0.219, 12.971], [-1.772, -0.545, 12.984], [-11.062, 1.793, 13.002], [-7.066, -2.056, 12.97], [-3.998, -2.818, 12.973], [-4.425, 8.689, 12.989], [-6.186, -5.092, 12.976], [-6.657, 6.418, 12.969], [-8.869, 4.114, 12.983], [-2.654, 9.194, 10.002], [-4.866, 6.896, 10.002], [-1.769, 6.129, 10.002], [-7.078, 4.597, 10.002], [-3.981, 3.831, 10.002], [-0.885, 3.065, 10.002], [-9.289, 2.298, 10.002], [-6.193, 1.532, 10.002], [-3.096, 0.766, 10.002], [0.0, 0.0, 10.002], [-8.405, -0.766, 10.002], [-5.308, -1.532, 10.002], [-2.212, -2.298, 10.002], [-7.52, -3.831, 10.002], [-4.424, -4.597, 10.002], [-6.635, -6.896, 10.002], [-3.096, 7.406, 8.561], [-5.308, 5.108, 8.561], [-2.212, 4.342, 8.561], [-7.52, 2.809, 8.561], [-4.424, 2.043, 8.561], [-1.327, 1.277, 8.561], [-9.732, 0.511, 8.561], [-6.635, -0.255, 8.561], [-3.539, -1.022, 8.561], [-3.981, 10.471, 8.561], [-8.847, -2.554, 8.561], [-5.75, -3.32, 8.561], [-6.193, 8.172, 8.561], [-7.962, -5.619, 8.561], [-8.405, 5.874, 8.561], [-10.616, 3.576, 8.561], [-10.174, -1.277, 7.108], [-3.539, 5.619, 7.108], [-9.289, -4.342, 7.108], [-5.75, 3.32, 7.108], [-2.654, 2.554, 7.108], [-8.405, -7.406, 7.108], [-7.962, 1.022, 7.108], [-4.866, 0.255, 7.108], [-1.769, -0.511, 7.108], [-11.059, 1.788, 7.108], [-7.078, -2.043, 7.108], [-3.981, -2.809, 7.108], [-4.424, 8.683, 7.108], [-6.193, -5.108, 7.108], [-6.635, 6.385, 7.108], [-8.847, 4.086, 7.108]]}}], "notes_on_the_results": {"notes": ["the contact's top layer has distorted, by up to 0.11 Å, as in a charge density wave that fits this cell or by the sheet's pull, while the slab's bottom was held flat, so the barriers and the step in the vacuum level include any change that this makes in the contact", "in the slab's own method the sheet's valence edge lies at −0.06 eV from the Fermi level, so with 0.1 eV of smearing holes enter that band and hold the Fermi level there; the hole barrier uses HSE06's edge with its spin–orbit shift, which lies at +0.00 eV from that one"]}, "run_times": ["starting structure from the learned potential PET-MAD (135 atoms): 56 s on 16 vCPUs (AMD EPYC).", "r²SCAN+rVV10 relaxation in our DFT code (135 atoms): 1,157 s on 60 vCPUs (AMD EPYC).", "r²SCAN+rVV10 single point in our DFT code (135 atoms): 738 s on 60 vCPUs (AMD EPYC).", "r²SCAN+rVV10 single points on the whole and its two parts in our DFT code (135 atoms): 331 s on 60 vCPUs (AMD EPYC)."]}